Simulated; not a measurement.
{"formula": "AgC6F5", "space_group": "Cmcm", "property": "dielectric response", "method": {"name": "r²SCAN perturbation theory for the field, and r²SCAN+rVV10 finite displacements for the vibrations, at 0 K", "program": "dft", "known_error": "In our tests against measurements, in r²SCAN, electronic permittivities under 5, in transition metals' compounds, were typically 10% off (4 crystals), and static ones under 20 were 4% off (85, mostly measured at room temperature)."}, "notes": ["The indices and the reflectance, at normal incidence, hold well below the gap and above the vibrations, and the polarisability is by Clausius and Mossotti's relation. A single permittivity is a mean over directions, and the single index and the reflectance follow from the mean electronic permittivity. The principal indices are listed lowest first, and the birefringence is their spread.", "Tensors have x along a and y in the plane of a and b, and a Born tensor is that of the atom at its site's listed position, with a row for each direction of the field. An element's sites are numbered in the structure's order.", "The listed frequencies are harmonic, at Γ and transverse, with each degenerate set given once. Stability away from Γ wasn't calculated.", "The remaining notes are on the crystal's structure and ground state.", "r²SCAN+rVV10 puts Cu's and Ag's filled d levels too high, so such a compound's gap is typically 1 to 2 eV too narrow, and can close."], "structure": {"cell": {"a": 9.677, "b": 11.279, "c": 5.517}, "sites": [["Ag", "4a", 0, 0, 0], ["C", "4c", 0, 0.1503, 0.25], ["C", "4c", 0, 0.4008, 0.25], ["C", "8g", 0.1216, 0.2168, 0.25], ["C", "8g", 0.1239, 0.3393, 0.25], ["F", "4c", 0, 0.5186, 0.25], ["F", "8g", 0.2429, 0.3996, 0.25], ["F", "8g", 0.245, 0.1619, 0.25]], "relaxed_in": "r²SCAN+rVV10", "starting_structure": "a measured one from the Crystallography Open Database"}, "values": {"static_permittivity": 3.56, "electronic_permittivity": 3.03, "ionic_permittivity": 0.53, "refractive_index": 1.74, "principal_refractive_indices": [1.595, 1.709, 1.903], "birefringence": 0.307, "reflectance_below_the_gap": 0.073, "electronic_polarisability_Å3_per_formula_unit": 14.5, "static_permittivity_tensor": [[3.6, 0, 0], [0, 4.08, 0], [0, 0, 3.01]], "electronic_permittivity_tensor": [[2.92, 0, 0], [0, 3.62, 0], [0, 0, 2.55]], "born_charges_e": [{"site": "Ag", "mean": 0.71, "tensor": [[0.69, 0, 0], [0, 0.86, -0.08], [0, -0.1, 0.59]]}, {"site": "C1", "mean": -0.59, "tensor": [[-0.64, 0, 0], [0, -0.77, 0], [0, 0, -0.36]]}, {"site": "C2", "mean": 0.97, "tensor": [[0.38, 0, 0], [0, 2.32, 0], [0, 0, 0.2]]}, {"site": "C3", "mean": 0.73, "tensor": [[1.57, -0.83, 0], [0.38, 0.54, 0], [0, 0, 0.07]]}, {"site": "C4", "mean": 0.68, "tensor": [[1.34, 1.07, 0], [0.97, 0.52, 0], [0, 0, 0.17]]}, {"site": "F1", "mean": -0.86, "tensor": [[-0.21, 0, 0], [0, -2.18, 0], [0, 0, -0.18]]}, {"site": "F2", "mean": -0.83, "tensor": [[-1.53, -0.79, 0], [-0.95, -0.83, 0], [0, 0, -0.13]]}, {"site": "F3", "mean": -0.69, "tensor": [[-1.48, 0.58, 0], [0.15, -0.35, 0], [0, 0, -0.24]]}], "infrared_active_frequencies_cm-1": [50, 52, 90, 128, 129, 147, 213, 214, 266, 272, 277, 314, 347, 406, 450, 487, 585, 608, 726, 744, 758, 956, 1060, 1136, 1255, 1336, 1365, 1440, 1516, 1631, 1639], "permittivity_that_each_adds": [0.1, 0.05, 0.01, 0.05, 0.06, 0.01, 0.01, 0.01, 0.01, 0.0, 0.0, 0.0, 0.0, 0.01, 0.0, 0.0, 0.0, 0.0, 0.0, 0.0, 0.01, 0.07, 0.04, 0.0, 0.0, 0.01, 0.0, 0.05, 0.02, 0.0, 0.0], "other_optical_frequencies_cm-1": [35, 37, 71, 99, 109, 114, 127, 141, 154, 190, 215, 257, 271, 277, 310, 347, 390, 411, 411, 449, 486, 586, 603, 667, 667, 725, 739, 757, 972, 1074, 1105, 1253, 1346, 1361, 1451, 1513, 1626, 1644], "highest_polar_longitudinal_frequency_cm-1": 1642}, "ground_state": {"method": "r²SCAN+rVV10", "program": "dft", "energy_above_hull_meV_per_atom": 391, "magnetic_order": "none"}, "notes_on_the_results": {"notes": ["Of the 0.53 that the ions add to the mean permittivity, 0.10 comes from the vibration at 50 cm⁻¹ (kinetic energy 68% Ag, 22% F and 10% C), 0.07 from that at 956 cm⁻¹ (55% C and 45% F) and 0.06 from that at 129 cm⁻¹ (75% Ag and 16% F). The polar vibrations' mean frequency, weighted by what each adds and taken over inverse squares, is 88 cm⁻¹.", "The lowest optical vibration's kinetic energy is 72% F and 28% C, and the highest one's 99% C.", "The structure's symmetry forbids piezoelectricity."]}, "run_times": {"this_property": ["r²SCAN+rVV10 finite-difference Γ-point phonons with their ground state (24 atoms, 32 k-points): 86 s on 16 vCPUs (AMD EPYC).", "r²SCAN DFPT permittivity and Born charges with their ground state (24 atoms, 32 k-points, further k-points of its own for the field's response): 15 s on 16 vCPUs (AMD EPYC).", "Together these used 27 vCPU-minutes."]}}